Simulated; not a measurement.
{"formula": "Sr4AlNbO8", "space_group": "P2_1/c", "property": "point defect", "of": {"defect": "Si on Al's site"}, "method": {"name": "r²SCAN supercell at one k-point, searched from several starting structures in PBEsol, corrected for its size, and set against HSE06's band edges", "program": "VASP 6.6.1, with our DFT code for the band edges and the permittivity, and pydefect 0.10.1 for the correction"}, "notes": ["Charges from +1 to −1 were calculated, in a supercell of 112 atoms whose images lie 9.2 Å apart. There, at one mean-value k-point, away from Γ, VASP relaxed eleven defect structures with PBEsol, and then, with r²SCAN, the best at each charge that the defect held. A relaxation stops, often at its first step in the second functional, once it is predicted to gain under 4 meV more in the first or 8 meV in the second, and that gain is counted. One that runs out of steps may have up to 50 meV left. The size correction (after Kumagai and Oba) uses a static permittivity of 16 to 43 by axis.", "Only the nearest neighbours are listed, so longer bonds may be left out.", "The remaining notes are on the crystal's structure and ground state.", "In a wide-gap oxide of Ti, V, Nb, Ta, Mo or W, the gap in r²SCAN is typically 0 to 15% below the measured edge of absorption, by our tests."], "caution": "Some of these results are doubtful; see the notes after them.", "structure": {"cell": {"a": 7.175, "b": 5.821, "c": 19.715, "beta": 97.55}, "sites": [["Sr", "4e", 0.0019, 0.2499, 0.3651], ["Sr", "4e", 0.2115, 0.2205, 0.5463], ["Sr", "4e", 0.3611, 0.7162, 0.7906], ["Sr", "4e", 0.4738, 0.7516, 0.0966], ["Al", "4e", 0.2321, 0.7163, 0.4428], ["Nb", "4e", 0.1609, 0.2406, 0.7111], ["O", "4e", 0.0026, 0.5108, 0.7442], ["O", "4e", 0.049, 0.7099, 0.8747], ["O", "4e", 0.1604, 0.699, 0.0219], ["O", "4e", 0.2526, 0.0844, 0.9431], ["O", "4e", 0.2885, 0.0333, 0.1617], ["O", "4e", 0.2964, 0.5097, 0.1786], ["O", "4e", 0.3212, 0.2239, 0.2948], ["O", "4e", 0.439, 0.6589, 0.9216]], "relaxed_in": "r²SCAN", "starting_structure": "a calculated one from the Materials Project"}, "values": {"stable_charges": null, "transition_levels": null, "formation_energy_with_fermi_level_at_valence_band_top_eV": null, "formation_energy_with_fermi_level_in_mid_gap_eV": null}, "ground_state": {"method": "r²SCAN", "program": "our DFT code", "energy_above_hull_meV_per_atom": 5, "magnetic_order": "none"}, "notes_on_the_results": {"notes": ["The band edges are HSE06's, by our DFT code, 4.6 eV apart. Aligned by the mean electrostatic potential, HSE06's valence-band top lies 0.76 eV below r²SCAN's, and its conduction-band bottom 0.30 eV above r²SCAN's, whose gap is 3.54 eV with the supercell's settings. Unless it is said below, a deep level stays put while those edges move, so its depth changes by that edge's shift.", "The defect's levels aren't settled, since at a charge of −1 a run didn't finish or didn't settle.", "The study goes on without counting those runs of the defect, so none of the numbers below is settled. As the Fermi level rises through the gap, the defect's charge goes from +1 to 0. (+1/0) lies 3.98 eV above the valence-band top and 0.62 eV below the conduction-band bottom: its electron traps itself on and around one Nb (one with 6 O neighbours), though it is at the point of spreading. That comes from the closed shell's own orbital, counted from the band edge, which avoids the self-interaction that spreads such a carrier. This level moves with that edge, so HSE06's shift is no part of its depth. In our tests an electron that spreads this far over its neighbours came out up to 1 eV deeper than in HSE06, where that charge often wasn't stable.", "At a charge of +1, it has 4 O at 1.63 to 1.66 Å, where Al had 4 O at 1.75 to 1.80 Å. At a charge of 0 the defect has the trapped electron. 39% of its orbital is on one Nb, with 43% in all on three more Nb, up to 5.8 Å away. The first Nb's 6 bonds to O, of 1.88 to 2.27 Å, change by between −0.02 and +0.08 Å.", "Formation energy, not settled: −1.38 eV with the Fermi level in mid-gap (−3.68 eV at the valence-band top and 0.30 eV at the conduction-band bottom), under the conditions of growth that favour the defect most, with chemical potentials, counted from the elements at 0 K, of −1.69 eV for Si and −1.91 eV for Al, in equilibrium with solid SrO from the Materials Project, solid Sr₂AlNbO₆ from the Materials Project, solid Nb₅Si₃ from the Materials Project, solid Sr₆Nb₂O₁₁ from Alexandria and solid Sr₂SiO₄ from the Materials Project. Where the energy is below zero, the defect would form until it had moved the Fermi level. These energies put the crystal 5 meV per atom above its competing phases of other formulas, which is within the functional's error, so it is taken as level with them, which narrows the chemical potentials' range or fixes them.", "At a charge of 0 the defect can capture a hole from the valence-band top, which frees 3.98 eV. Its luminescence isn't settled, since its levels aren't, so these numbers are only for information. The atoms then move, by 2.4 amu^½ Å in mass-weighted distance, and give 0.82 eV to phonons, so the emission peaks at 3.16 eV. Of that relaxation, 0.26 eV is the correction for the cell's size, mostly for the ions' polarisation beyond it. The motion and its forces are only those within the cell. By the forces that set off that motion, the phonons' mean energy is 70 meV, and so the Huang–Rhys factor is 12. That makes the band 0.56 eV wide at half its height in the cold, and 0.60 eV at 300 K. The two states' parabolas cross 3.1 eV up, which is the classical barrier to capture without light. Any error in HSE06's gap passes into these energies.", "At a charge of −1 at least one starting structure didn't settle, or rearranged the whole cell, and is left out. At a charge of −1 the extra electrons spread widely from each of the search's usual starting structures that settled in PBEsol, whose conduction band lies too low. So four distorted starting structures were relaxed again at a k-point where that band lies 0.32 eV higher. The lowest structure that kept those electrons localised was relaxed in r²SCAN at the usual k-point, and kept them there too."], "on_the_method": {"known_error": "Twenty donors' levels were 0.15 eV from measured ones on average, but the seven deeper than 0.1 eV were 0.4 off and the worst 1.4; formation energies were 0.5 eV off for Schottky and Frenkel pairs, nearly all in halides, and a like calculation of neutral oxygen vacancies was 0.8 eV off."}}, "run_times": {"this_property": ["Our DFT code, r²SCAN single point (56 atoms, 12 k-points): 9 s on 16 vCPUs (AMD EPYC).", "Our DFT code, HSE06 single point with band energies (56 atoms, 8 k-points, bands at 1 k-point): 3.5 min on 32 vCPUs (Intel Xeon).", "Our DFT code, r²SCAN single point with band energies (56 atoms, 24 k-points, bands at 4 k-points): 17 s on 16 vCPUs (AMD EPYC).", "Our DFT code, r²SCAN DFPT Γ-point phonons, permittivity and Born charges with their ground state (56 atoms, 12 k-points, further k-points of its own for the field's response): 4.1 min on 16 vCPUs (AMD EPYC).", "pydefect, finite-size charge corrections, 13 runs: 2 to 3 s each on 4 vCPUs (Intel Xeon), summing to 32 s.", "Its runs, timed or not, include those on the perfect crystal, and any on an element, but not those behind its hull of competing phases."]}}